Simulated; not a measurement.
{"formula": "MnPt12Sn3", "space_group": "P4/mmm", "property": "magnetic moments under pressure", "method": {"name": "r²SCAN, from cells of slightly less and more volume with the shape and atoms relaxed, at 0 K", "program": "dft", "known_error": "In our tests of r²SCAN on three strongly magnetic metals, the net moment's fall with pressure was within 12% of the measured one in two of them, but three times too small in YFe₂, and in 29 crystals whose d ln m/d ln V was 1 or more, another meta-GGA found no magnetic order in half, and typically differed by a factor of two in the rest."}, "notes": ["The values leave out spin–orbit coupling.", "The remaining notes are on the crystal's structure and ground state.", "r²SCAN can give a metal moments that are too large, or that the real one lacks, and can choose the wrong order."], "caution": "The crystal's structure or ground state is in some doubt; see the notes after the results.", "values": {"log_moment_slope_with_log_volume": 0.42, "hydrostatic_bulk_modulus_GPa": 222}, "structure": {"cell": {"a": 3.993, "c": 16.038}, "sites": [["Mn", "1a", 0, 0, 0], ["Pt", "1c", 0.5, 0.5, 0], ["Pt", "1d", 0.5, 0.5, 0.5], ["Pt", "2h", 0.5, 0.5, 0.2482], ["Pt", "4i", 0, 0.5, 0.1194], ["Pt", "4i", 0, 0.5, 0.3735], ["Sn", "1b", 0, 0, 0.5], ["Sn", "2g", 0, 0, 0.2433]], "relaxed_in": "r²SCAN", "starting_structure": "a calculated one from the Alexandria database"}, "ground_state": {"method": "r²SCAN", "program": "dft", "energy_above_hull_meV_per_atom": 5, "magnetic_order": "ferromagnetic", "kind_of_order_is_decided_in_this_method": false}, "notes_on_the_results": {"notes": ["With 2% less and more volume (steps of 0.02 in ln V), and the shape and atoms relaxed, in the same magnetic order, the pressure changes by +4.68 and −4.20 GPa, which is a bulk modulus of 222 GPa. Each 1% of volume changes a by 0.33% and c by 0.34%.", "The integral of the spin density's size, which is 0.35 μB per atom, changes by −0.82% when squeezed and by +0.87% when stretched, so d ln m/d ln V is 0.42. The net moment changes by −0.039 and +0.042 μB per formula unit.", "The remaining notes are on the crystal's structure and ground state.", "The magnetic order is undecided, since the lowest states are too close to rank with confidence."]}, "run_times": {"this_property": ["r²SCAN relaxation in a fixed cell, 7 runs (16 atoms, 324 k-points, spin-polarised): from 19 s (2 steps) to 87 s (3 steps) on 16 vCPUs, summing to 4.4 min."]}}